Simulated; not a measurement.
{"formula": "BaLa2Pt", "space_group": "R3m", "property": "orbital make-up of the electronic states", "method": {"name": "r²SCAN, with Löwdin's projections of the states", "program": "our DFT code", "known_error": "In our tests on 61 crystals, our DFT code and VASP agreed within 0.05 eV on a centre and 1 point on a share nine times in ten, but another choice of orbitals often changes a share by 10 to 60% of itself, and typically moves a centre by 0.1 eV, or by 0.3 for an early metal's d and 0.7 for a metal's p."}, "notes": ["Our DFT code projects the states on free atoms' orbitals, made orthogonal by Löwdin's method, and our own script averages over energy, so counts and shares are approximate.", "A shell's centre is the mean energy of the middle 80% of its filled states, over all its element's atoms, and its marks are the means around their 10% and 90% points. Its count includes its share of the bonds, so a formally empty shell has one too.", "Energies are from the Fermi level, and states are counted down to −12 eV, or −17 for Ba 5p and La 5d. A shell may have gaps between its marks, so its centre is a mean and needn't be a level. Weight in a distant band can pull a mark far out, and the centre too.", "Densities of states are of both spins, and are converged to about 5%, except beside narrow peaks and in dips. Those at the Fermi level are averaged over about 0.1 eV, so beside a steep edge they take in its tail.", "The rest of the states lies in shells that aren't named, such as most elements' outer s, or in no orbital, as between the atoms. Most metals' empty p shells aren't projected on, so their neighbours' counts and shares take in part of that weight.", "The empty d shell of Ba is projected on for the shares, and not for the counts.", "The d shells of Ba and La are wide enough to take in part of the neighbours' states, so their weight in the filled states and at the Fermi level can be too high.", "The f shell of La is empty in the free atom, so its count is mixed in from other states, and its weight in the filled states and at the Fermi level depends much on the projection.", "These states are calculated without spin–orbit coupling, which would split Ba 5p and Pt 5d."], "values": {"filled_shells": {"Ba 5p": {"electrons_per_atom": 6.0, "centre_eV": -14.53, "lower_mark_eV": -14.7, "upper_mark_eV": -14.4}, "La 5d": {"electrons_per_atom": 2.1, "centre_eV": -1.96, "lower_mark_eV": -4.3, "upper_mark_eV": -0.2}, "La 4f": {"electrons_per_atom": 0.1, "centre_eV": -2.52, "lower_mark_eV": -4.2, "upper_mark_eV": -0.2}, "Pt 5d": {"electrons_per_atom": 8.8, "centre_eV": -4.04, "lower_mark_eV": -4.4, "upper_mark_eV": -3.7}}, "states_at_the_fermi_level_per_eV_per_atom": 0.8, "mean_states_per_eV_per_atom_in_ranges_from_the_fermi_level": {"−1.5 to 0 eV": 0.78, "−0.3 to 0 eV": 0.94, "0 to 0.3 eV": 1.34, "0 to 1.5 eV": 1.79}, "shares_at_the_fermi_level_percent": {"La 5d": 52, "Ba 5d": 29, "La 4f": 5, "Pt 5d": 2, "the rest": 13}, "states_at_the_fermi_level_per_eV_per_atom_of_its_element": {"Ba 5d": 0.93, "La 5d": 0.84, "La 4f": 0.075, "Pt 5d": 0.049}}, "structure": {"cell": {"a": 4.365, "c": 30.294}, "sites": [["Ba", "3a", 0, 0, 0], ["La", "3a", 0, 0, 0.2193], ["La", "3a", 0, 0, 0.4522], ["Pt", "3a", 0, 0, 0.8362]], "relaxed_in": "r²SCAN", "starting_structure": "a calculated one from the Alexandria database"}, "ground_state": {"method": "r²SCAN", "program": "our DFT code", "energy_above_hull_meV_per_atom": null, "magnetic_order": "ferrimagnetic"}, "notes_on_the_results": {"notes": ["Within 1.5 eV of the Fermi level the density of states, per eV and atom and averaged over about 0.1 eV, is highest (2.32) at +1.35 eV. Within 1.5 eV of the Fermi level it is lowest (0.58) at −1.30 eV.", "The remaining notes are on the crystal's structure and ground state.", "The spin density's absolute value adds up to 1.32 μB per formula unit, and the moments within atomic spheres, without their signs, to 0.07. Before it's relaxed, this state lies 18.6 meV per atom below the one without spin. DFT often gives a metal weak moments that the real one lacks, so this one's may not be real.", "The lowest antiferromagnetic state lies 1.6 meV per atom above this one, with the full k-points and before either is relaxed.", "The energy above the hull has no value, since the competing phases weren't searched for spins that no one atom holds, which could lower them too."]}, "run_times": {"this_property": ["Our DFT code, r²SCAN single point with density of states, 2 runs (4 atoms, 10×10×10 k-mesh, 18×18×18 k-mesh for the density of states, spin-polarised): 16 to 24 min each on 4 vCPUs (Intel Xeon).", "Our DFT code, r²SCAN single point with density of states, 2 runs (4 atoms, 10×10×10 k-mesh, 18×18×18 k-mesh for the density of states, spin-polarised): 3.0 to 3.6 min each on 16 vCPUs (Intel Xeon).", "Together these used 4.4 vCPU-hours.", "Of these, the runs added for the analysis of the shells (methods run: r²SCAN) used 1.9 vCPU-hours.", "Of these, the runs added for the analysis of the Fermi level (methods run: r²SCAN) used 2.6 vCPU-hours.", "A calculation may also rest on runs that weren't added for it."]}}